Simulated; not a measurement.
{"formula": "YSbS3", "space_group": "P2_1/m", "property": "point defect", "of": {"defect": "S vacancy", "site": ["S", "2e", 0.462, 0.25, 0.3345]}, "method": {"name": "DD-RSH-CAM supercell at one k-point, with the atoms held where r²SCAN+rVV10 left them after a search in PBEsol, and corrected for its size", "program": "VASP 6.6.1, with our DFT code for the band gap and the permittivities, our DFT code for the step to the valence-band top, and pydefect 0.10.1 for the correction", "known_error": "Seven anion vacancies' levels were 0.2 eV from measured ones on average. Any check of this hybrid's levels against measurement, here or in the notes, used r²SCAN's step from the supercell's highest filled level to the valence-band top. None was repeated with the hybrid's own step, which is used here. That step is calculated in our DFT code, and is taken to be the same in VASP."}, "notes": ["Charges from +2 to −2 were calculated, in a supercell of 50 atoms whose images lie 11.0 Å apart. There, at one mean-value k-point, away from Γ, VASP relaxed 17 defect structures with PBEsol, and then, with r²SCAN+rVV10, the best at each charge that the defect held. A relaxation stops, often at its first step in the second functional, once it is predicted to gain under 4 meV more in the first or 8 meV in the second, and that gain is counted. One that runs out of steps may have up to 50 meV left. The size correction (after Kumagai and Oba) uses a static permittivity of 14 to 41 by axis. Of three sites it is on the one that is lowest at a charge of +2, by 0.90 and 1.15 eV in PBEsol. Its other charges were started only there, and on another site its levels may differ.", "Only the nearest neighbours are listed, so longer bonds may be left out.", "The remaining notes are on the crystal's structure and ground state.", "Without spin–orbit coupling, a narrow gap in r²SCAN+rVV10 of a compound of Sb, Te, Hg or Tl can be too wide as well as too narrow."], "caution": "Some of these results are doubtful; see the notes after them.", "values": {"host_band_gap_eV": 1.46, "stable_charges": [2, 0, -2], "transition_levels": [{"charges": "+2/0", "above_valence_band_eV": 0.82, "below_conduction_band_eV": 0.65}, {"charges": "0/-2", "above_valence_band_eV": null, "below_conduction_band_eV": null}]}, "structure": {"cell": {"a": 7.529, "b": 3.992, "c": 7.664, "beta": 94.54}, "sites": [["Y", "2e", 0.0853, 0.25, 0.241], ["Sb", "2e", 0.4096, 0.25, 0.8234], ["S", "2e", 0.1298, 0.25, 0.6258], ["S", "2e", 0.462, 0.25, 0.3345], ["S", "2e", 0.8115, 0.25, 0.9727]], "relaxed_in": "r²SCAN+rVV10", "starting_structure": "a calculated one from the Alexandria database"}, "ground_state": {"method": "r²SCAN+rVV10", "program": "our DFT code", "energy_above_hull_meV_per_atom": 32, "magnetic_order": "none"}, "notes_on_the_results": {"notes": ["VASP then ran DD-RSH-CAM on five of the defect's structures and on the perfect cell, with the atoms held. Those are the states that were stable in r²SCAN or might become so, and the hybrid hasn't tested any other charge. The valence-band top is the perfect cell's highest level, moved by DD-RSH-CAM's own step from its k-point to the true top, and the gap of 1.5 eV is DD-RSH-CAM's by our DFT code. These values leave out spin–orbit coupling, which narrows the ground state's gap by 0.02 eV. The step from the perfect cell's highest filled level to the valence-band top is 0.38 eV, by two DD-RSH-CAM runs in our DFT code on r²SCAN+rVV10's structures: the perfect supercell at its one k-point, and the crystal's own cell on a k-mesh. Having only one k-point shifts that level, usually downwards through the exact exchange, and counting the step from it cancels that error. DD-RSH-CAM's share of exact exchange falls from 100% at short range to 11% at long range, which is the inverse of the crystal's electronic permittivity, and is half way between at 0.4 Å.", "As the Fermi level rises through the gap, the defect's charge goes from +2 to 0, then −2. (+2/0) lies 0.82 eV above the valence-band top and 0.65 eV below the conduction-band bottom. It takes more than one electron at once (negative U), and there the charge +1 lies 0.35 eV higher.", "At a charge of +2, its 2 nearest Sb (at first 2.56 Å away) move about 0.45 Å outwards, and its nearest Y (at first 2.87 Å away) moves about 0.25 Å outwards. At a charge of 0, one Sb atom nearby moves 1.2 Å, and then has 3 S at 2.44 to 2.52 Å, while one other Sb atom moves 1.0 Å towards the site. At a charge of −2, one Sb atom nearby moves 1.0 Å towards the site, and then has 3 S at 2.48 to 2.94 Å and 1 Sb at 2.95 Å, while 3 other Sb atoms move 0.5 to 0.9 Å towards the site.", "At a charge of 0, DD-RSH-CAM leaves a force of 0.8 eV/Å, net of any in the perfect cell, on an atom, so that state might gain up to some tenths of an eV by relaxing.", "That near the conduction-band bottom, and at so high a charge, (0/−2) may not lie in the gap at all, given the error of the correction for the cell's size. Not every starting structure settled in the search for a distortion that traps an electron at a charge of +2, so a lower state at a charge of +1 may have been missed.", "At one or more charges, the potentials at the distant atoms, on which the correction for the supercell's size is aligned, disagree among themselves. So that correction is unusually uncertain there, and the values that it's likeliest to spoil aren't given.", "The remaining notes are on the crystal's structure and ground state.", "The crystal's relaxation moved far from the starting structure.", "The crystal's strongest bonds, judged by their lengths, formed layers before its relaxation, and now form a three-dimensional network."]}, "run_times": {"this_property": ["Our DFT code, r²SCAN DFPT permittivity and Born charges with their ground state (10 atoms, 90 k-points, further k-points of its own for the field's response): 24 s on 16 vCPUs (AMD EPYC).", "Our DFT code, RPA@r²SCAN dielectric matrix at one q-point with its ground state (10 atoms, 2 k-points, 958 empty bands, 150 eV screening cutoff): 14 s on 16 vCPUs (Intel Xeon).", "Our DFT code, DD-RSH-CAM single point (10 atoms, 72 k-points): 80 s on 16 vCPUs (Intel Xeon).", "Our DFT code, DD-RSH-CAM's screened stand-in single point with band energies (10 atoms, 72 k-points, bands at 1 k-point): 4.3 min on 16 vCPUs (Intel Xeon).", "Our DFT code, r²SCAN single point, 2 runs (10 atoms): 9 s (40 k-points) and 15 s (168 k-points) on 4 vCPUs (AMD EPYC).", "Our DFT code, r²SCAN single point with band energies (10 atoms, 40 k-points, bands at 93 k-points): 6 s on 16 vCPUs (AMD EPYC).", "Our DFT code, r²SCAN single point with band energies (10 atoms, 40 k-points, bands at 11 k-points): 7 s on 4 vCPUs (AMD EPYC).", "Our DFT code, HSE06 single point with band energies (10 atoms, 72 k-points, bands at 1 k-point): 77 s on 16 vCPUs (Intel Xeon).", "Our DFT code, r²SCAN single point with band energies (10 atoms, 96 k-points, bands at 4 k-points): 10 s on 4 vCPUs (Intel Xeon).", "Our DFT code, r²SCAN DFPT Γ-point phonons, permittivity and Born charges with their ground state (10 atoms, 90 k-points, further k-points of its own for the field's response): 66 s on 16 vCPUs (Intel Xeon).", "pydefect, finite-size charge corrections, 21 runs: 2 to 3 s each on 4 vCPUs, summing to 52 s.", "Our DFT code, DD-RSH-CAM single point of the perfect supercell for the step to the valence-band top (50 atoms, 1 k-point): 10 s on 16 vCPUs (Intel Xeon).", "Our DFT code, DD-RSH-CAM single point with band edges for the step to the valence-band top (10 atoms, 112 k-points): 12 s on 16 vCPUs (Intel Xeon).", "Its runs, timed or not, include those on the perfect crystal, and the semilocal search for the defect's structures."]}}